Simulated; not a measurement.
{"material": "amorphous Y₅₅Al₃₈Hf₇ oxide", "family": "amorphous high-κ oxides", "design": {"base": "Y", "second": "Al", "second_percent": 38, "third": "Hf", "third_percent": 7, "fourth": null, "fourth_percent": 0, "nitrogen": 0}, "nominal_atomic_percent": {"Al": 14.99, "Hf": 2.76, "O": 60.55, "Y": 21.7}, "method": "One cell of this glass, which learned potentials quenched from the melt and DFT then relaxed. One cell's values scatter about the glass's. Springs kept the hot anions from pairing. So fast a quench leaves more disorder than a real glass has, and the composition may really crystallise or unmix. VASP then calculated the cells in r²SCAN+rVV10 at one k-point, without spin. A cell counts as relaxed if no force is over 0.15 eV/Å. A learned potential proposes how the ions follow a strain or a field, and directions in which it slides are pinned. That can leave one cell's modulus a fifth too high. The moduli are Voigt's averages, an upper bound. Neighbours are counted within 1.32 times the cation's usual distance to its three nearest anions, and their means are over the cations. The mean bond length averages each kind of bond's median. The formation energy is from the elements' crystals and molecules, whose runs had their own cutoff and k-meshes, with no correction. The electrons' responses are plain r²SCAN's. The spectrum is of independent electrons on a finer mesh, with the empty bands raised by HSE06's shift. Tauc's line is fitted where α is 30,000 to 200,000 per cm, and no gap is given where it ends well below the cells' lowest transitions. The index is at 633 nm, from ε∞ in a finite field, with that spectrum's dispersion.", "check_against_measurements": {"summary": "Against measurements on dense films and bulk glasses of oxides and oxynitrides, this method's mean error, and its root-mean-square error in a change, were: density 1% low and 5% (45 cases); Young's modulus 18% low and 21% (29 cases); index 1% high and 3% (34 cases); dielectric constant κ 3% low and 37% (76 cases); Tauc gap 13% low and 23% (31 cases, and 1 with no value). Over amorphous materials of all sorts, they were 1% high and 2% for 50 bond lengths, and 1% high and 13% for 53 coordination numbers. No formation energy or thermal conductivity was compared.", "properties": {"density": {"bar": "met", "least_change_taken_as_resolved": "12%"}, "Young's modulus": {"bar": "missed, with an error in a change of 21% (23% among films), against a bar of 11% and 64% for predicting no change", "least_change_taken_as_resolved": "26%"}, "refractive index": {"bar": "missed, with an error in a change of 4.1% among films, against a bar of 3.5% and 19% for predicting no change", "least_change_taken_as_resolved": "7%"}, "dielectric constant κ": {"bar": "missed, with an error in a change of 37% (45% among films), against a bar of 15% and 90% for predicting no change", "least_change_taken_as_resolved": "57%"}, "Tauc gap": {"bar": "missed, with an error in a change of 23%, against a bar of 9% and 39% for predicting no change", "least_change_taken_as_resolved": "26%"}, "mean bond length": {"bar": "missed, with an error in a change of 2.7% among films, against a bar of 2% and 22% for predicting no change", "least_change_taken_as_resolved": "4%"}, "mean coordination number": {"bar": "missed, with an error in a change of 13% (15% among films), against a bar of 10% and 69% for predicting no change", "least_change_taken_as_resolved": "17%"}}}, "atoms_in_the_cell": {"Al": 14, "Hf": 3, "O": 60, "Y": 22}, "density_g_per_cm3": 4.895, "youngs_modulus_gpa": 121.995, "mean_coordination": 5.59, "mean_bond_length_angstrom": 2.146, "formation_energy_ev_per_atom": -3.657, "static_dielectric_constant": 14.435, "refractive_index": 1.888, "tauc_gap_ev": 5.702, "bulk_modulus_gpa": 114.751, "shear_modulus_gpa": 46.112, "electronic_dielectric_constant": 3.478, "hse06_gap_between_levels_at_gamma_ev": 5.304, "failures": [], "structure_from_the_learned_potential": {"cubic_cell_side_angstrom": 10.918, "positions_angstrom": {"Al": [[0.396, 1.738, 6.181], [9.847, 10.75, 7.762], [3.038, 3.742, 8.887], [0.652, 5.947, 5.179], [6.334, 7.147, 9.673], [9.208, 3.312, 10.473], [10.622, 1.331, 3.301], [4.949, 7.753, 3.035], [1.729, 7.576, 8.624], [7.678, 1.365, 8.867], [8.866, 6.686, 4.818], [6.91, 4.819, 0.85], [7.898, 9.769, 10.153], [6.466, 7.376, 6.453]], "Hf": [[2.121, 0.267, 8.74], [6.095, 4.588, 4.412], [4.811, 2.408, 2.571]], "O": [[8.937, 1.612, 10.093], [3.144, 10.572, 7.002], [2.474, 6.809, 10.035], [5.662, 4.442, 2.05], [2.623, 7.485, 7.164], [6.772, 3.463, 6.149], [4.169, 4.5, 7.795], [7.987, 3.419, 0.85], [8.504, 0.886, 7.383], [10.142, 3.028, 6.315], [5.812, 0.499, 6.346], [4.776, 6.253, 3.935], [1.995, 2.031, 5.591], [6.382, 2.529, 8.983], [4.485, 7.498, 1.356], [1.746, 5.967, 1.54], [10.083, 6.293, 6.09], [6.09, 5.519, 10.336], [5.288, 8.615, 6.159], [1.352, 4.127, 9.238], [1.112, 9.599, 4.129], [10.61, 3.863, 0.59], [6.556, 2.657, 3.699], [3.943, 9.133, 3.698], [1.528, 9.243, 9.251], [0.414, 0.767, 7.661], [1.229, 1.94, 2.807], [7.581, 8.077, 10.428], [8.018, 5.324, 4.17], [1.88, 9.359, 1.346], [10.306, 10.876, 2.309], [5.869, 5.792, 6.168], [6.56, 8.477, 3.094], [4.165, 3.769, 4.837], [3.877, 10.633, 9.706], [7.895, 0.066, 4.021], [0.194, 5.028, 3.763], [3.227, 2.015, 8.416], [3.46, 1.25, 1.28], [6.743, 10.815, 9.368], [7.149, 6.919, 8.073], [9.025, 4.39, 9.087], [9.703, 7.654, 3.575], [3.657, 3.569, 10.545], [0.127, 6.779, 8.632], [7.995, 7.881, 5.764], [3.161, 3.663, 2.264], [5.993, 1.444, 1.252], [4.279, 0.981, 3.953], [10.42, 0.838, 4.974], [1.581, 4.824, 6.144], [10.483, 7.816, 0.834], [8.41, 10.144, 0.829], [5.022, 8.179, 9.27], [9.292, 2.449, 3.212], [8.131, 5.928, 1.414], [10.094, 9.403, 6.663], [9.404, 9.73, 9.175], [1.91, 7.004, 4.614], [1.152, 0.857, 10.448]], "Y": [[8.015, 1.177, 1.85], [2.632, 8.96, 5.544], [9.29, 7.763, 7.814], [10.863, 10.01, 0.273], [1.995, 3.629, 4.088], [3.61, 5.82, 6.054], [5.872, 10.223, 4.488], [10.748, 4.534, 7.691], [4.147, 1.925, 6.19], [4.846, 1.571, 10.332], [1.007, 7.709, 2.63], [5.123, 9.964, 7.918], [2.556, 10.851, 2.818], [0.473, 5.934, 10.744], [1.758, 2.647, 0.666], [6.457, 4.492, 8.028], [9.756, 9.719, 4.529], [8.26, 8.024, 1.715], [3.431, 8.682, 10.772], [8.147, 1.981, 5.362], [3.818, 5.407, 1.027], [9.415, 4.483, 2.515]]}}, "structure_relaxed_by_dft": {"cubic_cell_side_angstrom": 10.911, "positions_angstrom": {"Al": [[0.398, 1.738, 6.182], [9.838, 10.734, 7.758], [3.041, 3.735, 8.884], [0.654, 5.937, 5.183], [6.325, 7.146, 9.666], [9.186, 3.304, 10.46], [10.619, 1.328, 3.298], [4.952, 7.755, 3.033], [1.728, 7.568, 8.631], [7.663, 1.358, 8.846], [8.867, 6.677, 4.809], [6.904, 4.823, 0.845], [7.892, 9.76, 10.152], [6.47, 7.375, 6.439]], "Hf": [[2.117, 0.266, 8.73], [6.087, 4.585, 4.41], [4.811, 2.409, 2.562]], "O": [[8.924, 1.605, 10.074], [3.139, 10.565, 6.998], [2.464, 6.807, 10.047], [5.658, 4.444, 2.048], [2.622, 7.49, 7.169], [6.727, 3.433, 6.142], [4.17, 4.49, 7.788], [7.966, 3.413, 0.842], [8.497, 0.876, 7.369], [10.136, 3.03, 6.313], [5.811, 0.499, 6.345], [4.782, 6.263, 3.946], [1.996, 2.045, 5.601], [6.372, 2.524, 8.967], [4.479, 7.49, 1.36], [1.722, 5.932, 1.544], [10.076, 6.283, 6.087], [6.082, 5.515, 10.324], [5.28, 8.604, 6.143], [1.353, 4.108, 9.244], [1.12, 9.59, 4.126], [10.584, 3.852, 0.582], [6.56, 2.651, 3.682], [3.943, 9.134, 3.675], [1.521, 9.24, 9.244], [0.407, 0.765, 7.662], [1.227, 1.948, 2.799], [7.544, 8.082, 10.455], [8.015, 5.311, 4.173], [1.884, 9.362, 1.343], [10.315, 10.854, 2.318], [5.884, 5.782, 6.166], [6.563, 8.478, 3.094], [4.164, 3.783, 4.831], [3.873, 10.627, 9.698], [7.894, 0.067, 4.015], [0.189, 5.005, 3.778], [3.231, 2.012, 8.412], [3.462, 1.262, 1.278], [6.738, 10.798, 9.354], [7.146, 6.941, 8.069], [9.006, 4.392, 9.076], [9.711, 7.639, 3.573], [3.663, 3.571, 10.538], [0.13, 6.763, 8.628], [7.995, 7.877, 5.746], [3.166, 3.661, 2.259], [5.989, 1.422, 1.249], [4.27, 0.998, 3.954], [10.418, 0.838, 4.973], [1.591, 4.828, 6.158], [10.483, 7.814, 0.838], [8.414, 10.144, 0.831], [5.001, 8.165, 9.259], [9.293, 2.445, 3.206], [8.134, 5.927, 1.404], [10.101, 9.392, 6.658], [9.391, 9.711, 9.164], [1.913, 6.991, 4.607], [1.161, 0.864, 10.445]], "Y": [[8.006, 1.176, 1.86], [2.641, 8.953, 5.54], [9.294, 7.748, 7.795], [10.858, 10.017, 0.274], [1.995, 3.633, 4.081], [3.619, 5.822, 6.06], [5.868, 10.232, 4.483], [10.75, 4.525, 7.695], [4.168, 1.953, 6.198], [4.838, 1.568, 10.326], [1.026, 7.711, 2.626], [5.111, 9.949, 7.909], [2.549, 10.861, 2.817], [0.444, 5.931, 10.748], [1.746, 2.665, 0.66], [6.456, 4.49, 8.026], [9.751, 9.71, 4.523], [8.268, 8.026, 1.719], [3.432, 8.687, 10.769], [8.141, 1.978, 5.353], [3.805, 5.408, 1.014], [9.408, 4.479, 2.516]]}}, "run_times": ["melt and quench on the learned potential PET-MAD-S 1.6 (with VASP's single points, to correct its pressure), 6 runs (99 to 101 atoms): 6,534 to 8,631 s each on 4 vCPUs (AMD EPYC).", "r²SCAN+rVV10 relaxation in VASP, 6 runs (99 to 101 atoms): 526 to 882 s each on 16 vCPUs (AMD EPYC).", "r²SCAN response to a field in VASP, 4 runs (99 to 101 atoms): 889 to 2,184 s each on 16 vCPUs (AMD EPYC, Intel Xeon).", "r²SCAN+rVV10 force constants in VASP, 4 runs (99 to 101 atoms): 491 to 689 s each on 16 vCPUs (AMD EPYC, Intel Xeon).", "r²SCAN+rVV10 elastic constants in VASP, 6 runs (99 to 101 atoms): 767 to 2,277 s each on 16 vCPUs (AMD EPYC, Intel Xeon).", "HSE06 levels in VASP, 4 runs (99 to 101 atoms): 260 to 419 s each on 16 vCPUs (AMD EPYC, Intel Xeon).", "r²SCAN optical spectrum in VASP, 4 runs (99 to 101 atoms): 702 to 1,062 s each on 16 vCPUs (AMD EPYC, Intel Xeon)."]}